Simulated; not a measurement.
{"formula": "Mg4PtAu2", "space_group": "R-3m", "property": "relaxed structure and formation energy", "method": {"name": "r²SCAN", "program": "dft", "known_error": "On alloys and other crystals with few anions or none in our tests, it missed measured formation enthalpies by 0.05 eV per atom and volumes by 1.5% on average. Its competing phases and elements may have used any of our builds. Put on one zero, their energies agreed within 0.13 meV per atom in nine of ten, but about one magnetic run in fifty ended in another state."}, "notes": ["A learned potential took the relaxation's first steps, and DFT finished it. No distortion of lower symmetry was looked for, except any that an order of spins or orbitals brings, so the crystal may be unstable against one.", "The values with spin–orbit coupling rest on a further run, with no atom moved. All the others leave it out.", "The hull is built from a list of measured and predicted phases of these elements, in the same method. Most of those were relaxed by a learned potential and then loosely by DFT, which in a few left the potential's cell as it was.", "In our tests the cohesive energies of 22 transition metals missed by 0.4 eV per atom on average, and a compound carries its elements' errors in proportion.", "The states at the Fermi level are averaged over about 0.1 eV.", "A label such as Mg1 counts that element's sites, in the structure's order.", "The formation energy is relative to hcp Mg, fcc Pt and fcc Au.", "Our list of phases has no other structure of this formula, so none was compared."], "structure": {"cell": {"a": 4.51, "c": 22.046}, "sites": [["Mg", "6c", 0, 0, 0.1264], ["Mg", "6c", 0, 0, 0.3757], ["Pt", "3a", 0, 0, 0], ["Au", "6c", 0, 0, 0.2508]], "relaxed_in": "r²SCAN", "before_relaxation": {"source": "a calculated one from the Alexandria database", "space_group": "R-3m", "cell": {"a": 4.556, "c": 22.23}, "sites": [["Mg", "6c", 0, 0, 0.1261], ["Mg", "6c", 0, 0, 0.3756], ["Pt", "3a", 0, 0, 0], ["Au", "6c", 0, 0, 0.2501]]}}, "values": {"formation_energy_eV_per_atom": -0.664, "energy_above_hull_meV_per_atom": 2, "cohesive_energy_eV_per_atom": 3.43, "band_gap_eV": 0.0, "states_at_fermi_level_per_eV_per_atom": 0.3, "unenhanced_sommerfeld_coefficient_mJ_per_K2_per_mol_of_atoms": 0.7, "density_g_per_cm3": 8.8, "volume_Å3_per_atom": 18.49, "magnetic_order": "none", "formation_energy_with_spin_orbit_eV_per_atom": -0.665, "band_gap_with_spin_orbit_eV": 0.0, "states_at_fermi_level_with_spin_orbit_per_eV_per_atom": 0.29, "dimensions_of_bonding": 3, "is_polar": false, "nearest_neighbours_Å": {"Mg–Au": 2.74, "Mg–Pt": 2.77}, "neighbours": {"Mg1": "4 Au (1 at 2.74 and 3 at 2.78 Å), 1 Pt at 2.79 Å and 6 Mg (3 at 3.15 and 3 at 3.20 Å)", "Mg2": "4 Au at 2.75 Å, 3 Pt at 2.77 Å and 6 Mg at 3.20 Å", "Pt": "8 Mg (6 at 2.77 and 2 at 2.79 Å) and 6 Au at 3.18 Å", "Au": "8 Mg (1 at 2.74, 4 at 2.75 and 3 at 2.78 Å) and 3 Pt at 3.18 Å"}, "lowest_mixture_of_other_formulas": [{"formula": "MgAu", "space_group": "Pm-3m", "share_of_atoms": 0.357, "formation_energy_eV_per_atom": -0.61, "structure_is_from": "the Materials Project"}, {"formula": "Mg3Pt2", "space_group": "C2/c", "share_of_atoms": 0.357, "formation_energy_eV_per_atom": -0.82, "structure_is_from": "our own calculations"}, {"formula": "Mg5Au3", "space_group": "I4/mcm", "share_of_atoms": 0.286, "formation_energy_eV_per_atom": -0.542, "structure_is_from": "Alexandria"}], "energy_above_that_mixture_meV_per_atom": 2}, "notes_on_the_results": {"notes": ["The relaxed crystal is itself among the listed phases, one from Alexandria.", "No lower state came from starting with parallel spins."]}, "run_times": {"relaxation_and_ground_state": ["The learned potential PET-MAD, first guess at the structure, which DFT may not use (7 atoms): 12 s on 4 vCPUs (Intel Xeon).", "r²SCAN single point, 5 runs (7 atoms): from 6 s (256 k-points, light settings) to 12 s (864 k-points) on 4 vCPUs (AMD EPYC), summing to 42 s.", "r²SCAN relaxation (7 atoms, 256 k-points, 5 steps): 11 s on 4 vCPUs (AMD EPYC).", "r²SCAN single point with band energies (7 atoms, 392 k-points, bands at 180 k-points): 16 s on 4 vCPUs (AMD EPYC).", "r²SCAN single point with density of states (7 atoms, 196 k-points, 1,568-point k-mesh for the density of states): 10 s on 4 vCPUs (AMD EPYC).", "r²SCAN+SOC single point with density of states (7 atoms, 196 k-points, 1,568-point k-mesh for the density of states): 16 s on 16 vCPUs (AMD EPYC).", "Together these used 10 vCPU-minutes."]}}